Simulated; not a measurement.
{"step": "Ni(acac)* → Ni* + acac*", "abbreviations": {"acac": "acetylacetonate, C5H7O2"}, "face": "Ni₂Al₃(10-11)", "about": "Part of a network of reactions for the thermal atomic layer deposition of Ni2Al3 on itself. The slab was cut from the crystal at rev-vdW-DF2's lattice (a = 4.023, c = 4.895 Å), and is 8.5 Å thick, with its lowest 56% of atoms held and Al outermost. In rev-vdW-DF2 it had the lowest surface energy of 27 endings of 9 low-index faces that aren't polar, each in its smallest cell, at chemical potentials midway between those of the film's equilibria with its two neighbouring solids. In rev-vdW-DF2's tests of this slab with Cl, CO and an adatom, a finer k-mesh than the energies' moved an energy of adsorption by up to 0.01 eV (0.9%), a wider cell (where the site was the same) by 0.01 eV (0.9%), and more held layers by 0.04 eV (2.9%), where the percentages are of those energies' mean size.", "method": "Plane-wave PAW DFT in our DFT code. rev-vdW-DF2 made the structures and vibrations, from starts that learned potentials proposed, and r²SCAN+rVV10, optB88-vdW and RPBE are single points on those structures. optB88-vdW is close kin to rev-vdW-DF2, so their agreement shows little, and RPBE has no dispersion, so it binds large fragments too weakly. A star marks what is adsorbed. Each fragment is alone in its cell on a clean face, where a film that grows is crowded and rough. Energies are electronic, with no zero-point energy unless they say so. The slab is Al60Ni30, with its lowest 50 atoms held, in a cell of 1.21 nm² by 27.5 Å, with a dipole correction. Its k-mesh is 2×2 shifted for structures and 3×3 for energies, which are extrapolated from a Gaussian smearing of 0.2 eV. Each energy had a search for lower electronic states. rev-vdW-DF2's also tested for a magnet, and the other methods have spin only where it found one. Wavenumbers are with the slab held still, so by the reduced mass the stretch of a bond to one of its atoms is too low, by up to about half where that atom is much the lighter. Reactants and products are each at their lowest found, and apart, from runs that aren't among those timed here. Atoms count as bonded within 1.22 times the sum of their covalent radii plus 0.1 Å, and hollows of different stacking aren't told apart.", "search": "The learned potential PET-MAD began 32 scans, and refined the lowest, which it also tried at 24 other places. Another learned potential climbed from 32 copies of the lowest tops. A second search began from a low pose of Ni(acac)* that DFT had relaxed. DFT tried 4 of the lowest paths, and a lower one may exist. Moves between sites and conformers are taken to be faster than the step. One calculator jumped between all these structures, which is the likely cause of any warning on its trajectory's energy.", "known_errors": ["Against 15 barriers of small molecules on Ru, Rh, Ir and NiAl, derived from measurements (three are those of functionals that match molecular beams, one of them RPBE), the mean absolute error was 0.41 eV (46% of the mean size) in rev-vdW-DF2, 0.50 (55%) in r²SCAN+rVV10, 0.35 (39%) in optB88-vdW and 0.16 (18%) in RPBE. On average rev-vdW-DF2 put the 7 from the gas 0.56 eV (77%) too low, the 5 splittings on the surface 0.29 eV (31%) too low and the 3 recombinations 0.28 eV (22%) too high. In rev-vdW-DF2, 29 differences between them of over 0.2 eV (0.87 on average) were 58% off, and 86% had the right sign. So rev-vdW-DF2 missed our pass mark (0.2 eV and 25%, with differences under 50% off and 85% right in sign). RPBE met it. Trends between faces are barely tested. No measured case had a halogen, a precursor or a large ligand, or was on Mo or a silicide.", "In all 26 whole reactions that were checked against tabulated enthalpies (of metal halides, carbonyls and RuO₄), all four methods put the way from the gaseous precursor to the film too far uphill, by a mean 1.6 to 1.9 eV a molecule (47% to 57% of the mean size). Their spread doesn't show this error, and how it's shared among the steps is unknown.", "A random 162 steps were searched again on PET-MAD alone, about three times as hard and from another seed. In rev-vdW-DF2 its top was over 0.1 eV lower (about 14% of a typical barrier) in 24, and that much higher in 11. Only 10 of the lower ones were converged saddles that lead to the products, and those were at most 0.5 eV lower.", "As a test of the program alone, VASP made r²SCAN+rVV10 single points on the same structures for 1099 steps of smaller fragments without spin. Its barriers differed from our DFT code's by a mean 0.004 eV (0.6% of their mean size), and by at most 0.03."], "outcome": "The top is a saddle that was converged on DFT's forces, with a negative curvature along its mode. DFT relaxations from its two sides gave the structures before and after it. Those could stop at 0.05 eV/Å, so either may be a shelf and no true minimum.", "top_above_the_reactants_eV": {"rev-vdW-DF2": 0.95, "r²SCAN+rVV10": 1.16, "optB88-vdW": 0.9, "RPBE": 0.68, "range": "0.48 eV, 52% of their mean size (0.26 eV without RPBE)"}, "reaction_energy_eV": {"rev-vdW-DF2": -0.03, "r²SCAN+rVV10": 0.08, "optB88-vdW": -0.1, "RPBE": 0.1, "range": "0.20 eV, of values near zero (0.18 eV without RPBE)", "signs": "differ"}, "rates": {"about": "By transition-state theory, at kT/h over the highest in free energy of the top and the two sides, with no tunnelling, diffusion or count of equivalent paths. Where two fragments meet, a constant is per site, and is to be multiplied by both coverages. The adsorbate's atoms vibrate harmonically on a rigid slab, with imaginary modes and those under 50 cm⁻¹ raised to that, which understates the entropy of what is loosely bound.", "°C": [200, 300, 400], "forward": {"rev-vdW-DF2_zero_point_change_to_the_top_eV": 0.01, "rev-vdW-DF2_prefactor_over_the_top_at_300_°C_per_s": "3.7e+13", "log10_rate_constant_per_s": {"rev-vdW-DF2": [3.3, 5.2, 6.4], "r²SCAN+rVV10": [1.0, 3.3, 4.8], "optB88-vdW": [3.9, 5.6, 6.8], "RPBE": [6.2, 7.5, 8.4], "range": [5.2, 4.2, 3.6], "range_without_RPBE": [2.9, 2.3, 2.0]}}, "backward": {"rev-vdW-DF2_zero_point_change_to_the_top_eV": -0.01, "rev-vdW-DF2_prefactor_over_the_top_at_300_°C_per_s": "6.9e+13", "log10_rate_constant_per_s": {"rev-vdW-DF2": [3.5, 5.3, 6.7], "r²SCAN+rVV10": [2.3, 4.4, 5.8], "optB88-vdW": [3.3, 5.2, 6.5], "RPBE": [7.6, 8.8, 9.6], "range": [5.3, 4.4, 3.8], "range_without_RPBE": [1.2, 0.9, 0.9]}}}, "in_rev-vdW-DF2": {"apart": {"Ni(acac)*": "Ni to 4 Al; C to 1 Al; O to 2 Al; O to 1 Al", "Ni*": "Ni to 4 Al", "acac*": "O to 1 Al; C to 1 Al (×2); O to 2 Al"}, "along_the_path": {"before": {"eV_against_the_top_on_the_structures_mesh": -0.17, "parting_Ni1–O7_Å": 2.03, "bonded": "Ni to 4 Al; O to 1 Al (×2)"}, "top": {"eV_against_the_top_on_the_structures_mesh": 0.0, "parting_Ni1–O7_Å": 3.03, "bonded": "Ni to 4 Al; O to 2 Al; O to 1 Al"}, "after": {"eV_against_the_top_on_the_structures_mesh": -0.11, "parting_Ni1–O7_Å": 3.38, "bonded": "Ni to 4 Al; O to 2 Al (×2)"}}, "at_the_top": {"bonds_to_the_slab_Å": {"Ni1–Al(s)": [2.28, 2.37, 2.37, 2.42], "O7–Al(s)": [1.88, 2.4], "O15–Al(s)": [1.86]}, "own_bonds_Å": {"C2–C6": 1.49, "C6–O7": 1.31, "C6–C8": 1.4, "C8–C10": 1.4, "C10–C11": 1.5, "C10–O15": 1.3}, "bader_charge_e": -3.02, "bader_charges_e": {"Ni1": -1.78, "C2": 0.01, "C6": 0.67, "O7": -1.38, "C8": -0.04, "C10": 0.69, "C11": 0.02, "O15": -1.34}, "work_function_eV": {"clean": 3.87, "with_it": 3.25}, "largest_move_of_a_slab_atom_Å": 0.35, "wavenumbers_cm-1": "31i 35 59 108 128 137 149 152 159 161 200 202 232 282 385 450 471 509 598 640 788 924 935 988 998 1001 1007 1167 1268 1328 1342 1347 1376 1401 1411 1417 1455 1520 2867 2912 2922 2977 3039 3045 3110", "structure_Å": "Ni1 0.00 0.00 1.42; C2 0.56 3.23 3.37; H3 0.08 3.97 2.70; H4 0.58 3.64 4.39; H5 -0.09 2.33 3.34; C6 1.92 2.90 2.86; O7 1.99 2.26 1.72; C8 3.08 3.23 3.55; H9 2.98 3.71 4.53; C10 4.38 2.95 3.11; C11 5.58 3.25 3.95; H12 6.18 4.03 3.45; H13 5.31 3.60 4.96; H14 6.22 2.36 4.03; O15 4.66 2.46 1.93; Al(s) -1.60 1.09 0.05; Al(s) 1.70 -0.87 0.01; Al(s) 1.05 1.79 0.17; Al(s) -0.95 -1.57 0.06; Al(s) 3.87 2.52 0.25"}}, "run_times": ["a search for a fragment's poses with the learned potential PET-MAD (105 atoms): 977 s on 16 vCPUs (AMD EPYC).", "a search for a step's saddles with the learned potential PET-MAD, 2 runs (105 atoms): 1,212 to 2,280 s each on 16 vCPUs (AMD EPYC).", "rev-vdW-DF2 search for a saddle and its ends in our DFT code, with the learned potential PET-MAD choosing the steps, 2 runs (105 atoms): 935 to 1,659 s each on 16 vCPUs (AMD EPYC, Intel Xeon).", "rev-vdW-DF2 relaxation of a slab in our DFT code (90 atoms): 31 s on 16 vCPUs (AMD EPYC).", "rev-vdW-DF2 single point on a slab in our DFT code, with a search for lower electronic states, 3 runs (90 to 105 atoms): 22 to 587 s each on 16 vCPUs (AMD EPYC, Intel Xeon).", "r²SCAN+rVV10 single point on a slab in our DFT code, with a search for lower electronic states, 2 runs (90 to 105 atoms): 209 to 524 s each on 16 vCPUs (Intel Xeon).", "optB88-vdW single point on a slab in our DFT code, with a search for lower electronic states, 2 runs (90 to 105 atoms): 68 to 123 s each on 16 vCPUs (Intel Xeon).", "RPBE single point on a slab in our DFT code, with a search for lower electronic states, 2 runs (90 to 105 atoms): 72 to 205 s each on 16 vCPUs (Intel Xeon).", "searches for saddles and their ends with a learned potential, and not DFT (105 atoms): 10 s on one shared H100.", "rev-vdW-DF2 force constants of an adsorbate by finite differences in our DFT code, 3 runs (105 atoms): 422 to 1,903 s each on 16 vCPUs (AMD EPYC, Intel Xeon)."]}